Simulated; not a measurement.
{"formula": "BaYAuTe2Se", "space_group": "Cmcm", "property": "effective masses", "method": {"name": "r²SCAN+rVV10 without spin–orbit coupling or phonons, as the bare bands' conductivity masses, averaged over each edge's carriers at 300 K", "program": "The DFT code and BoltzTraP2 26.3.1", "known_error": "In our tests against HSE06 with spin–orbit coupling, r²SCAN's mean masses were 8% off for the electrons of 12 semiconductors and 13% off for the holes of nine, which were mostly too light."}, "notes": ["A carrier's mass is the harmonic mean over directions.", "The distance to the next band is the least at one k-point, among the states within 0.1 eV of the edge.", "Spin–orbit coupling on its heavy atoms can change the masses markedly.", "Coordinates of k are in the reciprocal axes of the conventional cell.", "The remaining notes are on the crystal's structure and ground state.", "Without spin–orbit coupling, a narrow gap in r²SCAN+rVV10 of a compound of Sb, Te, Hg or Tl can be too wide as well as too narrow.", "With spin–orbit coupling a gap in r²SCAN+rVV10 is usually too narrow, so it needn't be nearer the real one than the gap without."], "values": {"electron_mass_mₑ": 0.65, "electron_masses_by_direction_mₑ": {"along a": 0.38, "along c": 0.92, "along b": 1.1}, "electron_density_of_states_mass_mₑ": 0.73, "effective_density_of_conduction_states_at_300_K_per_cm3": 1.6e+19, "conduction_bottom_at": "zone-boundary point k = (0, 1, 0)", "distance_to_the_next_conduction_band_eV": 0.17, "hole_mass_mₑ": 0.39, "hole_masses_by_direction_mₑ": {"along a": 0.2, "along b": 0.58, "along c": 1.1}, "hole_density_of_states_mass_mₑ": 0.46, "effective_density_of_valence_states_at_300_K_per_cm3": 7.9e+18, "valence_top_at": "Γ", "distance_to_the_next_valence_band_eV": 0.14}, "structure": {"cell": {"a": 4.404, "b": 14.758, "c": 10.931}, "sites": [["Ba", "4c", 0, 0.2613, 0.25], ["Y", "4a", 0, 0, 0], ["Au", "4c", 0, 0.5304, 0.25], ["Te", "8f", 0, 0.3569, 0.5513], ["Se", "4c", 0, 0.9268, 0.25]], "relaxed_in": "r²SCAN+rVV10", "starting_structure": "a calculated one from the Open Quantum Materials Database"}, "ground_state": {"method": "r²SCAN+rVV10", "program": "dft", "energy_above_hull_meV_per_atom": 39, "magnetic_order": "none"}, "run_times": {"this_property": ["r²SCAN+rVV10 single point with band energies, 6 runs (12 atoms, 80 k-points): from 12 s (bands at 42 k-points) to 33 s (bands at 320 k-points) on 16 vCPUs (AMD EPYC), summing to 2.2 min.", "BoltzTraP2, band interpolation and Boltzmann transport (12 atoms, 6 bands, 499 irreducible k-points): 13 s on 4 vCPUs (AMD EPYC).", "Together these used 37 vCPU-minutes."]}}